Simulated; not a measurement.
{"formula": "EuPaIr2", "space_group": "Pmmn", "property": "magnetic ground state among collinear orders", "method": {"name": "r²SCAN", "program": "dft", "known_error": "On compounds whose moments are Eu's in our tests, it told rightly whether a magnet has a net moment or is an antiferromagnet in 40 of 65, gave a net moment to 25 of the 51 antiferromagnets, and gave moments to all 6 that have no magnetic order. Its competing phases and elements may have used any of our builds. Put on one zero, their energies agreed within 0.13 meV per atom in nine of ten, but about one magnetic run in fifty ended in another state."}, "notes": ["The moments are spins alone, and a site's is that within a sphere whose radius is about 0.4 of its atom's shortest bond.", "The values with spin–orbit coupling rest on a further run, with no atom moved and the spins started along c. All the others leave it out.", "Few compounds of Pa have been made, so a missing competing phase is likelier than usual.", "r²SCAN puts Eu's filled 4f levels too high, which narrows the gap of a compound of divalent Eu or closes it, and its volume can be 5% too small. It also binds trivalent Eu too weakly, by about 0.6 eV for each Eu atom beyond its usual error, in our test against measurement.", "DFT can miss strong correlation in the 5f bands of protactinium, so the real states at the Fermi level may be quite different.", "r²SCAN can choose the wrong magnetic order in a metal."], "caution": "Some of these results are doubtful; see the notes after them.", "values": {"magnetic_order": "antiferromagnetic", "kind_of_order_is_decided_in_this_method": false, "net_moment_μB_per_formula_unit": 0.0, "site_moments_μB": {"Eu": [6.72, -6.72], "Ir": [0.05, -0.05]}, "with_spin_orbit": {"sizes_of_spin_moments_μB": {"Eu": 6.67}}, "without_it_on_the_same_k_points": {"sizes_of_spin_moments_μB": {"Eu": 6.72}}, "list_of_orders": [{"order": "parallel spins", "energy_meV_per_magnetic_atom": 0}, {"order": "the ground state's order (spins opposed in none of the Eu–Eu pairs at 3.75 Å, none at 4.30 Å and all at 7.46 Å)", "energy_meV_per_magnetic_atom": 0.9}, {"order": "spins opposed in half of the Eu–Eu pairs at 3.75 Å, none at 4.30 Å and half at 7.46 Å", "energy_meV_per_magnetic_atom": 2.8}, {"order": "spins opposed in half of the Eu–Eu pairs at 3.75 Å, all at 4.30 Å and half at 7.46 Å", "energy_meV_per_magnetic_atom": 6.7}, {"order": "spins opposed in all of the Eu–Eu pairs at 3.75 Å, none at 4.30 Å and none at 7.46 Å", "energy_meV_per_magnetic_atom": 8.3}]}, "structure": {"origin_choice": 2, "cell": {"a": 4.3, "b": 5.674, "c": 7.732}, "sites": [["Eu", "2a", 0.25, 0.25, 0.0763], ["Pa", "2b", 0.25, 0.75, 0.4179], ["Ir", "4e", 0.25, 0.0002, 0.7199]], "relaxed_in": "r²SCAN", "starting_structure": "a guess, made by putting other elements into another crystal's structure, and relaxing or resizing it with learned potentials"}, "ground_state": {"method": "r²SCAN", "program": "dft", "energy_above_hull_meV_per_atom": 0}, "notes_on_the_results": {"notes": ["By their coarse meshes of k-points, the list's energies can be several meV off.", "The magnetic order is undecided, since the lowest states are too close to rank with confidence. One of them has a net moment of 7.1 μB per formula unit, and the values are for another. Spins are parallel out to 7.14 Å, and opposed in all of the Eu–Eu pairs at 7.46 Å and in all at 7.73 Å. The spins form (001) layers 1.2 to 6.6 Å apart, two up and two down.", "This is the lowest state found from seven collinear starts. The list's distances and energies, per Eu, are from rougher runs with fewer k-points, on the structure relaxed from parallel spins. With the full k-points, and relaxed only where that promised a gain, this state lies 0.8 meV per Eu below parallel spins. Relaxing this order promised next to no gain, so its structure is the one to which the parallel start relaxed. The list leaves out further states, from +10.2 up.", "Spin–orbit coupling takes the ground state's density of states at the Fermi level from 0.87 to 1.06 per eV per atom. So large a change may come from a sharp peak, and is then unreliable."]}}